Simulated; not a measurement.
{"formula": "AgTaSe3", "space_group": "Cmcm", "property": "electric field gradients and quadrupole couplings", "method": {"name": "r²SCAN", "program": "dft", "known_error": "In our tests on 74 crystals, 83 quadrupole couplings of various elements lay typically 10% from the measured ones, and within 25% four times in five, though small ones can be far off."}, "notes": ["The gradients are for atoms at rest. Vzz is the tensor's principal value of largest size. A coupling is the size of eQVzz/h, for the isotope's tabulated quadrupole moment Q (Stone, IAEA, INDC(NDS)-0833, 2021). A site's number counts its element's sites in the structure's order.", "Spin–orbit coupling is left out, which can move the gradients at and beside Ta. In our tests it moved some heavy elements' by next to nothing, and Bi's in Bi₂Se₃ by over half.", "The remaining notes are on the crystal's structure and ground state.", "r²SCAN puts Cu's and Ag's filled d levels too high, so such a compound's gap is typically 0.6 to 1.1 eV too narrow, and can close."], "caution": "Some of these results are doubtful; see the notes after them.", "values": {"sites": {"Ag": {"Vzz_1e21_V_per_m2": -14.6, "asymmetry": 0.17}, "Ta": {"Vzz_1e21_V_per_m2": -7.53, "asymmetry": 0.91, "Vzz_axis": "along c", "isotope": "181Ta", "quadrupole_coupling_size_MHz": 577, "highest_NQR_line_MHz": 113}, "Se1": {"Vzz_1e21_V_per_m2": 8.31, "asymmetry": 0.52}, "Se2": {"Vzz_1e21_V_per_m2": 5.13, "asymmetry": 0.05}}}, "structure": {"cell": {"a": 3.541, "b": 14.707, "c": 8.212}, "sites": [["Ag", "4a", 0, 0, 0], ["Ta", "4c", 0, 0.2624, 0.25], ["Se", "4c", 0, 0.898, 0.25], ["Se", "8f", 0, 0.3288, 0.5696]], "relaxed_in": "r²SCAN", "starting_structure": "a guess, made by putting other elements into another crystal's structure, and relaxing or resizing it with learned potentials"}, "ground_state": {"method": "r²SCAN", "program": "dft", "energy_above_hull_meV_per_atom": 40, "magnetic_order": "none"}, "notes_on_the_results": {"notes": ["By Löwdin's projections, Ta's d orbitals hold 3.73 electrons, and dxy + dx²−y² − (dxz + dyz)/2 − dz² is −0.12, with z along the axis of Vzz. These counts move charge from anions to cations, so they compare only between sites with like neighbours, and to about 0.03 electron. A positive imbalance makes Vzz more positive, but uneven p orbitals, which aren't counted, often outweigh it.", "At Ag, Se1 and Se2, a coarser mesh of k-points may change the gradient by up to a quarter, or by 0.04 × 10²¹ V/m² where it is small.", "Where the asymmetry is near 1, Vzz's sign and axis say little."]}, "run_times": {"this_property": ["r²SCAN single point with electric field gradients, 2 runs (10 atoms): 19 s (864 k-points) and 34 s (1,800 k-points) on 16 vCPUs (AMD EPYC).", "r²SCAN single point (10 atoms, 450 k-points): 53 s on 4 vCPUs (AMD EPYC).", "Together these used 18 vCPU-minutes."]}}